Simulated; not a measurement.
{"formula": "GeTeSe", "space_group": "P1", "property": "electric field gradients and quadrupole couplings", "method": {"name": "r²SCAN+rVV10", "program": "dft", "known_error": "In our tests on 74 crystals, 83 quadrupole couplings of various elements lay typically 10% from the measured ones, and within 25% four times in five, though small ones can be far off."}, "notes": ["The gradients are for atoms at rest. Vzz is the tensor's principal value of largest size. A coupling is the size of eQVzz/h, for the isotope's tabulated quadrupole moment Q (Stone, IAEA, INDC(NDS)-0833, 2021). A site's number counts its element's sites in the structure's order.", "Spin–orbit coupling is left out, which can move the gradients at and beside Te. In our tests it moved some heavy elements' by next to nothing, and Bi's in Bi₂Se₃ by over half."], "caution": "Some of these results are doubtful; see the notes after them.", "values": {"sites": {"Ge1": {"Vzz_1e21_V_per_m2": -1.03, "asymmetry": 0.4, "Vzz_axis": "at 89° to its shortest bond (to Se)", "isotope": "73Ge", "quadrupole_coupling_size_MHz": 4.88, "highest_NQR_line_MHz": 0.802}, "Ge2": {"Vzz_1e21_V_per_m2": -2.36, "asymmetry": 0.82, "Vzz_axis": "at 26° to its shortest bond (to Se)", "isotope": "73Ge", "quadrupole_coupling_size_MHz": 11.2, "highest_NQR_line_MHz": 1.76}, "Te1": {"Vzz_1e21_V_per_m2": -70.5, "asymmetry": 0.37}, "Te2": {"Vzz_1e21_V_per_m2": -64.3, "asymmetry": 0.24}, "Se1": {"Vzz_1e21_V_per_m2": -45.6, "asymmetry": 0.42}, "Se2": {"Vzz_1e21_V_per_m2": -40.5, "asymmetry": 0.52}}}, "structure": {"cell": {"a": 3.849, "b": 6.477, "c": 7.692, "alpha": 97.2, "beta": 102.47, "gamma": 90.5}, "sites": [["Ge", "1a", 0, 0, 0], ["Ge", "1a", 0.1528, 0.5751, 0.292], ["Te", "1a", 0.0392, 0.1877, 0.3216], ["Te", "1a", 0.4128, 0.1046, 0.8005], ["Se", "1a", 0.02, 0.6314, 0.9882], ["Se", "1a", 0.7349, 0.7234, 0.4626]], "relaxed_in": "r²SCAN+rVV10", "starting_structure": "a calculated one from the Alexandria database"}, "ground_state": {"method": "r²SCAN+rVV10", "program": "dft", "energy_above_hull_meV_per_atom": 72, "magnetic_order": "none"}, "notes_on_the_results": {"notes": ["By Löwdin's projections, Ge1's p orbital along the axis of Vzz holds 0.83 electrons, and the two across it 0.80 each on average; Ge2's p orbital along the axis of Vzz holds 0.78 electrons, and the two across it 0.76 each on average. These counts move charge from anions to cations, so they compare only between sites with like neighbours, and to about 0.03 electron. In our tests an imbalance of under 0.2 electron followed the gradient poorly.", "Where the asymmetry is near 1, Vzz's sign and axis say little.", "The remaining notes are on the crystal's structure and ground state.", "In r²SCAN+rVV10, a gap as narrow as this crystal's is often half the real one, or less."]}, "run_times": {"this_property": ["r²SCAN+rVV10 single point with electric field gradients (6 atoms, 224 k-points): 14 s on 16 vCPUs (AMD EPYC).", "r²SCAN+rVV10 single point (6 atoms, 224 k-points): 18 s on 16 vCPUs (AMD EPYC).", "Together these used 8.5 vCPU-minutes."]}}